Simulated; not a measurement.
{"formula": "AgGaSnTe4", "space_group": "I-4", "property": "refractive index and optical absorption", "method": {"name": "r²SCAN+rVV10 by independent particles, moved to HSE06's gap, without excitons, local fields, phonons or spin–orbit coupling", "program": "dft", "known_error": "In our tests on 54 crystals with direct gaps over 1.2 eV, it missed the refractive index measured below the gap by 3% on average, while Abbe numbers were about a quarter too high, and absorption near the edge was often only half the measured."}, "notes": ["If p, d or f levels of Te form a band edge, spin–orbit coupling mixes them, which can shrink the spread between polarisations.", "The onsets share the error of HSE06's gap. In our tests on 80 compounds of Cu or Ag, HSE06 missed the measured gap by 0.35 eV on average, and was usually too narrow.", "The remaining notes are on the crystal's structure and ground state.", "r²SCAN+rVV10 puts Cu's and Ag's filled d levels too high, so such a compound's gap is typically 0.6 to 1.1 eV too narrow, and can close.", "With spin–orbit coupling a gap in r²SCAN+rVV10 is usually too narrow, so it needn't be nearer the real one than the gap without."], "caution": "Some of these results are doubtful; see the notes after them.", "values": {"refractive_index_at_long_wavelengths": 3.19, "electronic_permittivity": 10.2, "refractive_index_at_589_nm": 4.23, "refractive_index_at_589_nm_by_polarisation": {"across c": 4.25, "along c": 4.22}, "birefringence_at_long_wavelengths": 0.023, "birefringence_at_589_nm": 0.031, "abbe_number": null, "onset_of_direct_absorption_at_1_per_μm_eV": 1.49, "onset_above_band_gap_eV": 0.3, "onset_of_direct_absorption_at_10_per_μm_eV": 1.96, "direct_absorption_at_589_nm_per_μm": 30, "efficiency_of_an_ideal_solar_cell_0.5_μm_thick_by_direct_absorption_percent": 23.5}, "structure": {"cell": {"a": 6.221, "c": 11.883}, "sites": [["Ag", "2a", 0, 0, 0], ["Ga", "2c", 0, 0.5, 0.25], ["Sn", "2b", 0, 0, 0.5], ["Te", "8g", 0.2374, 0.2626, 0.6422]], "relaxed_in": "r²SCAN+rVV10", "starting_structure": "a guess, made by putting other elements into another crystal's structure, and relaxing or resizing it with learned potentials"}, "ground_state": {"method": "r²SCAN+rVV10", "program": "dft", "energy_above_hull_meV_per_atom": 11, "magnetic_order": "none"}, "notes_on_the_results": {"notes": ["Every transition is moved up by 0.39 eV, which makes the least direct gap 1.45 eV, as in HSE06. The band gap in HSE06 is 1.20 eV, and without phonons nothing is absorbed between the two.", "The transition across r²SCAN+rVV10's least direct gap, at Γ, is allowed: its Kane energy 2|p|²/m is 6.07 eV, as a mean over polarisations (9.1 across c and 0.00 along c). That is summed over the 2 transitions within about 0.03 eV of the lowest.", "Some polarisation reaches 1 per μm at 1.47 eV, and at 1.77 eV all of them do, a spread of 0.30 eV. By axis, it is first reached at 1.47 eV across c and 1.77 eV along c.", "Up to 8 eV, the mean ε₂, smoothed, has peaks of 12 at 2.2 eV and 12 at 4.9 eV.", "Light of 589 nm lies above the direct gap, so the index there is the real part of a complex one, which we haven't tested and which can change fast with the wavelength. The mean index doesn't rise from 656 nm to 486, where it is 4.23 and 3.30, so it has no Abbe number.", "Sunlight (AM1.5G) offers 40.1 mA/cm² above the band gap of 1.20 eV, of which a film 500 nm thick on a mirror, with no reflection at its front, absorbs 28.6 by direct transitions. With only the radiative loss of a perfect absorber with that gap, a film's efficiency would be 23.5%.", "Spin–orbit coupling, which is left out, narrows the least direct gap by 0.30 eV, and may move the onsets by as much. A solar cell's efficiency could be far from this one."]}, "run_times": {"this_property": ["HSE06 single point with band energies (7 atoms, 75 k-points, bands at 2 k-points): 48 s on 16 vCPUs (Intel Xeon).", "HSE06 single point (7 atoms, 75 k-points): 45 s on 16 vCPUs (AMD EPYC).", "r²SCAN+rVV10 single point with independent-particle optics, 2 runs (7 atoms, 128 k-points): 37 s (1 k-point for the optics, 13 empty bands) and 3.2 min (41 empty bands) on 4 vCPUs (AMD EPYC).", "Together these used 40 vCPU-minutes."]}}